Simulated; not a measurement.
{"formula": "Sr4CoMn2O9", "space_group": "P1", "property": "magnetic ground state among collinear orders", "method": {"name": "r²SCAN+U (U = 2.3 eV on Co and 1.7 eV on Mn)", "program": "dft", "known_error": "On oxides and halides with a U in our tests, it told rightly whether a magnet has a net moment or is an antiferromagnet in 158 of 184, missed measured ordered moments by 0.3 μB on average, and gave an order to 10 of 11 that really have none. Its competing phases and elements may have used one too. Put on one zero, their energies agreed within 0.13 meV per atom in nine of ten, but about one magnetic run in fifty ended in another state."}, "notes": ["The moments are spins alone, and a site's is that within a sphere whose radius is about 0.4 of its atom's shortest bond.", "A label such as Co2 counts that element's sites, in the structure's order.", "In our tests on oxides, the gap in r²SCAN with a U missed measured ones by 0.5 eV on average, and was about as often too wide as too narrow.", "With a U, an order of the d orbitals can distort a crystal far more than it really does."], "caution": "Some of these results are doubtful; see the notes after them.", "structure": {"cell": {"a": 7.796, "b": 9.582, "c": 9.584, "alpha": 60.03, "beta": 89.94, "gamma": 89.97}, "sites": [["Sr", "1a", 0, 0, 0], ["Sr", "1a", 0.0004, 0.2844, 0.3549], ["Sr", "1a", 0.2467, 0.974, 0.3633], ["Sr", "1a", 0.249, 0.6487, 0.0162], ["Sr", "1a", 0.2498, 0.3028, 0.6912], ["Sr", "1a", 0.4962, 0.3105, 0.3807], ["Sr", "1a", 0.4962, 0.9505, 0.025], ["Sr", "1a", 0.4976, 0.6658, 0.6656], ["Sr", "1a", 0.7473, 0.3346, 0.691], ["Sr", "1a", 0.7482, 0.618, 0.0471], ["Sr", "1a", 0.7499, 0.974, 0.3326], ["Sr", "1a", 0.9992, 0.6418, 0.7141], ["Co", "1a", 0.5089, 0.3069, 0.0285], ["Co", "1a", 0.746, 0.9807, 0.6897], ["Co", "1a", 0.9878, 0.637, 0.3573], ["Mn", "1a", 0.0851, 0.9755, 0.6894], ["Mn", "1a", 0.1736, 0.3095, 0.0222], ["Mn", "1a", 0.323, 0.6429, 0.3564], ["Mn", "1a", 0.4114, 0.9748, 0.6903], ["Mn", "1a", 0.6531, 0.6427, 0.3564], ["Mn", "1a", 0.8435, 0.3089, 0.0227], ["O", "1a", 0.0064, 0.4562, 0.0392], ["O", "1a", 0.0066, 0.1459, 0.17], ["O", "1a", 0.0066, 0.3251, 0.8597], ["O", "1a", 0.1857, 0.4796, 0.371], ["O", "1a", 0.1861, 0.6582, 0.504], ["O", "1a", 0.1871, 0.7914, 0.1935], ["O", "1a", 0.2479, 0.9757, 0.8414], ["O", "1a", 0.249, 0.1273, 0.5382], ["O", "1a", 0.2487, 0.824, 0.6898], ["O", "1a", 0.3098, 0.472, 0.8739], ["O", "1a", 0.3105, 0.1615, 0.0072], ["O", "1a", 0.3108, 0.2952, 0.1854], ["O", "1a", 0.49, 0.4953, 0.5197], ["O", "1a", 0.4903, 0.6258, 0.2096], ["O", "1a", 0.4902, 0.8055, 0.3403], ["O", "1a", 0.548, 0.8111, 0.8464], ["O", "1a", 0.5497, 0.1315, 0.6984], ["O", "1a", 0.5508, 0.9821, 0.5276], ["O", "1a", 0.7047, 0.2932, 0.1903], ["O", "1a", 0.7057, 0.1579, 0.0067], ["O", "1a", 0.7056, 0.4753, 0.8719], ["O", "1a", 0.7909, 0.6586, 0.5073], ["O", "1a", 0.7914, 0.7935, 0.19], ["O", "1a", 0.7919, 0.4749, 0.3724], ["O", "1a", 0.9449, 0.1382, 0.6816], ["O", "1a", 0.946, 0.8205, 0.8515], ["O", "1a", 0.9489, 0.9676, 0.5335]], "relaxed_in": "r²SCAN+U (U = 2.3 eV on Co and 1.7 eV on Mn)", "starting_structure": "a calculated one from the Materials Project"}, "values": {"magnetic_order": "ferrimagnetic", "kind_of_order_is_decided_in_this_method": false, "net_moment_μB_per_formula_unit": 1.0, "magnetisation_T": 0.056, "site_moments_μB": {"Co2": 2.6, "Co3": 2.59, "Co1": -2.59, "Mn1": -2.53, "Mn4": 2.53, "Mn3": -2.51, "Mn2": 2.5, "Mn5": 2.54, "Mn6": -2.54, "O25": 0.04, "O26": 0.03, "O16": 0.05, "O17": 0.05, "O18": 0.05, "O23": 0.04, "O22": 0.04, "O24": 0.04, "O19": -0.04, "O21": -0.04, "O20": -0.04, "O6": 0.04, "O5": 0.04, "O4": 0.05, "O12": -0.05, "O10": -0.04, "O11": -0.04}, "list_of_orders": [{"order": "spins opposed in all of the Mn–Mn pairs at 2.56 Å, all of the Co–Mn pairs at 2.58 Å, half at 2.62 Å and all of the Mn–Mn pairs at 5.58 Å", "energy_meV_per_magnetic_atom": -7.4}, {"order": "spins opposed in all of the Mn–Mn pairs at 2.56 Å, all of the Co–Mn pairs at 2.58 Å, half at 2.62 Å and half of the Mn–Mn pairs at 5.58 Å", "energy_meV_per_magnetic_atom": -7.3}, {"order": "the ground state's order (spins opposed in all of the Mn–Mn pairs at 2.56 Å, all of the Co–Mn pairs at 2.58 Å, 1/4 at 2.62 Å and all of the Mn–Mn pairs at 5.58 Å)", "energy_meV_per_magnetic_atom": -7.2}, {"order": "Co opposed to Mn (spins opposed in none of the Mn–Mn pairs at 2.56 Å, all of the Co–Mn pairs at 2.58 Å, all at 2.62 Å and none of the Mn–Mn pairs at 5.58 Å)", "energy_meV_per_magnetic_atom": -3.7}, {"order": "parallel spins", "energy_meV_per_magnetic_atom": 0}]}, "ground_state": {"method": "r²SCAN+U", "program": "dft", "energy_above_hull_meV_per_atom": 0}, "notes_on_the_results": {"notes": ["By their coarse meshes of k-points, the list's energies can be several meV off.", "The crystal's structure is within 0.1 Å of space group C2.", "The crystal's relaxation began in space group P321 with 48 atoms in the primitive cell, and didn't keep that symmetry.", "The magnetic order is undecided, since the lowest states are too close to rank with confidence. One of them has a net moment of 3.0 μB per formula unit, and the values are for another. Spins are opposed in all of the Mn1–Mn4 pairs at 2.54 Å and in all of the Mn2–Mn6 pairs at 2.57 Å.", "This is the lowest state found from 73 collinear starts. The list's distances and energies, per Co or Mn atom, are from rougher runs with fewer k-points, on the structure relaxed from parallel spins. With the two compared states relaxed and with the full k-points, this state lies 9.9 meV per Co or Mn atom below parallel spins. The order that is lowest in the list has no final run to set against this one, so the pattern of the opposed spins is in doubt. The list leaves out further states, from −7.2 up.", "The electrons with a U may settle in several states, and this is the lowest that a search found in this cell. The orbitals with a U have less symmetry than the starting structure, and the atoms were free to follow. A run that starts from free atoms' orbitals, with high parallel spins, ends instead in a metal. That lies 59 meV per atom above the lowest state that a search of the orbitals finds, with both on a starting guess that a learned potential had relaxed and DFT hadn't."]}}